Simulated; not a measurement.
{"formula": "Cs4(HSeO4)(HSO4)3", "space_group": "P1", "property": "refractive index and optical absorption", "method": {"name": "r²SCAN by independent particles, moved to HSE06's gap, without excitons, local fields, phonons or spin–orbit coupling", "program": "dft", "known_error": "In our tests on 54 crystals with direct gaps over 1.2 eV, it missed the refractive index measured below the gap by 3% on average, while Abbe numbers were about a quarter too high, and absorption near the edge was often only half the measured."}, "notes": ["The onsets share the error of HSE06's gap. In our tests on 19 crystals other than halides to which it gave over 6 eV, HSE06 missed the measured gap, mostly an edge of absorption, by 0.65 eV on average, and was usually too narrow.", "The remaining notes are on the crystal's structure and ground state.", "The gap in r²SCAN is typically 20 to 30% too narrow, by our tests."], "values": {"refractive_index_at_long_wavelengths": 1.55, "electronic_permittivity": 2.4, "refractive_index_at_589_nm": 1.56, "refractive_index_at_589_nm_by_polarisation": {"at 55° from a": 1.54, "nearly perpendicular to the ab plane": 1.56, "at 35° from a": 1.58}, "birefringence_at_long_wavelengths": 0.036, "birefringence_at_589_nm": 0.037, "abbe_number": 74, "onset_of_direct_absorption_at_1_per_μm_eV": 6.94, "onset_above_band_gap_eV": 0.63, "onset_of_direct_absorption_at_10_per_μm_eV": 8.01, "direct_absorption_at_589_nm_per_μm": 0, "efficiency_of_an_ideal_solar_cell_0.5_μm_thick_by_direct_absorption_percent": 0.0}, "structure": {"cell": {"a": 7.76, "b": 7.838, "c": 8.261, "alpha": 89.86, "beta": 89.66, "gamma": 69.37}, "sites": [["Cs", "1a", 0, 0, 0], ["Cs", "1a", 0.0777, 0.4301, 0.4891], ["Cs", "1a", 0.4916, 1.0038, 0.7525], ["Cs", "1a", 0.5804, 0.4259, 0.2508], ["H", "1a", 0.2397, 0.8458, 0.3363], ["H", "1a", 0.3235, 0.5958, 0.931], ["H", "1a", 0.7386, 0.8449, 0.4204], ["H", "1a", 0.8412, 0.5948, 0.8315], ["Se", "1a", 0.5641, 0.4662, 0.756], ["S", "1a", 0.0051, 0.9697, 0.4954], ["S", "1a", 0.0669, 0.4643, 0.9951], ["S", "1a", 0.5092, 0.9636, 0.2577], ["O", "1a", 0.0956, 0.0252, 0.6279], ["O", "1a", 0.1479, 0.3252, 0.8731], ["O", "1a", 0.1543, 0.8042, 0.4047], ["O", "1a", 0.1978, 0.5441, 0.0606], ["O", "1a", 0.3779, 0.8788, 0.2033], ["O", "1a", 0.4012, 0.6452, 0.8595], ["O", "1a", 0.4304, 0.1094, 0.3746], ["O", "1a", 0.4641, 0.4079, 0.6057], ["O", "1a", 0.6029, 0.0144, 0.1237], ["O", "1a", 0.6561, 0.8005, 0.3525], ["O", "1a", 0.6496, 0.3038, 0.8864], ["O", "1a", 0.7089, 0.5638, 0.6965], ["O", "1a", 0.8731, 0.8861, 0.5521], ["O", "1a", 0.9239, 0.6335, 0.9051], ["O", "1a", 0.9287, 0.1121, 0.3752], ["O", "1a", 0.9698, 0.4067, 0.1224]], "relaxed_in": "r²SCAN", "starting_structure": "a calculated one from the Materials Project"}, "ground_state": {"method": "r²SCAN", "program": "dft", "energy_above_hull_meV_per_atom": 1, "magnetic_order": "none"}, "notes_on_the_results": {"notes": ["Every transition is moved up by 1.30 eV, which makes the least direct gap 6.31 eV, as in HSE06. That is also its band gap.", "The transition across r²SCAN's least direct gap, at Γ, is forbidden or nearly so: its Kane energy 2|p|²/m is under 0.01 eV. The first transition at that point whose mean Kane energy is 1 eV or more lies 1.51 eV higher.", "Direct absorption that is under 1 per μm, but can still matter in a thick piece, begins at the least direct gap of 6.31 eV.", "Some polarisation reaches 1 per μm at 6.63 eV, and at 7.52 eV all of them do, a spread of 0.89 eV. The first polarisation lies at 23° from b and the last at 47° from b, 67° apart. In between, the strongest absorption falls back to 0.57 per μm, at 6.84 eV.", "Up to 13 eV, the mean ε₂, smoothed by 0.1 eV, has peaks of 1.3 at 8.3 eV and 2.9 at 11.3 eV."]}, "run_times": {"this_property": ["HSE06 single point with band energies (28 atoms, 18 k-points, bands at 6 k-points): 23 s on 16 vCPUs (AMD EPYC).", "r²SCAN single point with independent-particle optics (28 atoms, 48 k-points, 180 bands, k·p interpolation between the k-points): 98 s on 16 vCPUs (Intel Xeon).", "r²SCAN single point with independent-particle optics (28 atoms, 48 k-points, 1 k-point for the optics, 58 empty bands): 22 s on 16 vCPUs (AMD EPYC).", "Together these used 38 vCPU-minutes."]}}